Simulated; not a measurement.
{"material": "Im-3m Cr(110) on Im-3 IrP₃(110)", "family": "metals on semiconductors and insulators", "design": {"substrate": "IrP3", "film": "Cr", "fit": 1}, "method": "One abrupt interface between two stoichiometric slabs in vacuum, at 0 K, with the film strained to the substrate. Indices are on the axes of each space group's standard setting. Each crystal was relaxed beforehand in r²SCAN+rVV10 in VASP. The learned potential PET-MAD ranked its faces and endings, and with D3 chose the arrangement, and but for magnetic metals and some other magnets set the film's thinning and inner displacements and each slab's far face, which DFT holds as they are. r²SCAN+rVV10 in our DFT code (PAW, 480 eV, dipole correction) relaxed up to 6 Å on each side of the interface, and the same atoms of each slab alone, for up to three pairs of endings. The values are those of the pair with the highest work of separation less the cost of its two cuts, which is the potential's less what the bare slabs gain in DFT. Band edges are those of the unstrained bulk crystals in HSE06, plus any spin–orbit shift from r²SCAN in VASP, lined up by the atoms' potentials in each slab's middle, and followed to the interface along any field there.", "check_against_measurements": {"summary": "The barriers were compared with published measurements on 249 pairs, whatever face was measured and with a pair's two barriers related by its measured gap, and were 0.45 eV off for electrons and 0.53 for holes (root mean square), with the largest misses on wide gaps. Their differences between two substrates under one metal beat predicting none, though for electrons only narrowly without the gaps of over 5 eV, but those between two metals on one substrate didn't: they were 0.44 eV off against 0.38, though 70% of those measured at 0.2 eV or more had the right sign. The works were compared with those of 62 pairs, mostly from liquid drops on ceramics or glass and then raised by 28% (the median by which the solid metals' calculated surface energies exceed their liquids' measured surface tensions), and were 0.76 J/m² too high on average, most of all on nitrides, SiC and diamond, and their differences were worse than predicting none (1.04 against 0.54 J/m²). The dipole is unchecked. Where two metals' barriers were calculated to differ by 0.65 eV or more, the measured difference was typically a third of that, so a ranking of metals is the calculation's, and may not hold in real contacts. The 25 electron barriers that were calculated at 0.6 eV or less, with 1.5 eV or more for holes, were 0.5 eV too low on average. About a fifth of the library was added after this comparison: most of its magnets, ordered alloys and semimetals, every crystal of over 24 atoms, and those with Pr, Nd or a noble gas. Eleven electron barriers with those metals, seven of them Cr's, were then 0.77 eV off, or 0.43 without Cr on BN, which was 2.2 eV too low. Three more were stopped unfinished.", "properties": {"electron barrier": {"bar": "missed, with an error in a change of substrate of 0.63 eV, against a bar of 0.40 and 1.31 for predicting no change", "least_change_taken_as_resolved": "0.65 eV"}, "hole barrier": {"bar": "missed, with an error in a change of substrate of 0.80 eV, against a bar of 0.40 and 1.71 for predicting no change", "least_change_taken_as_resolved": "0.8 eV"}}, "failed": {"a barrier's change between two metals on one substrate": "an error of 0.44 eV, against a bar of 0.40 and 0.38 for predicting no change", "work of separation": "an error in a change of 1.04 J/m², against a bar of 0.45 and 0.54 for predicting no change"}}, "known_limit": "Against measurements of liquid metals on crystals with a gap, this method's works of separation did worse than predicting no change. They are those of ideal, clean faces, and can be many times the measured ones, above all on diamond, SiC and nitrides.", "warnings": ["r²SCAN makes chromium's moments several times too large, and its real order is a spin-density wave, so these values needn't be real chromium's.", "Chromium's calculated lattice constant is 2.3% over the measured one, so the strains aren't real chromium's.", "Nothing tests how far the two crystals would react in time, or whether this interface could be grown. Other faces, endings or oxygen contents can give very different values."], "caution": "Some of these results are doubtful; see the notes after them.", "substrate": {"formula": "IrP3", "space_group": "Im-3", "lattice_lengths_A": [8.019, 8.019, 8.019], "face": "(110)", "cells_in_the_ending": 1, "outer_planes_before_relaxing": "Ir, P₂ at 0.8 Å, P at 1.2 Å, P₂ at 2.0 Å (the cut goes through a plane of Ir₂, and leaves it partly filled, with Ir)", "on_the_relaxed_bare_face": "each element's outermost atom lies at a depth of 0.0 Å for Ir and 0.5 Å for P", "hse06_gap_eV": 0.7, "r2scan_rvv10_gap_without_spin_orbit_coupling_eV": 0.28, "spin_orbit_coupling_included": true, "bare_ionisation_energy_eV": 4.07, "bare_electron_affinity_eV": 3.37}, "film": {"formula": "Cr", "space_group": "Im-3m", "lattice_lengths_A": [2.951, 2.951, 2.951], "face": "(110)", "cells_in_the_ending": 1, "outer_planes_before_relaxing": "Cr₂, Cr₂ at 2.1 Å", "space_group_note": "The group is that without the spins. The cell was relaxed in a magnetic order of lower symmetry.", "note": "The lattice lengths are the unstrained crystal's, and the bare levels the strained film's.", "bare_work_function_eV": 5.1}, "fit": "4 cells of Cr(110) on 1 of IrP₃(110), with [1-1-2] along [1-1-1], in 45.5 Å² and 112 atoms; the film is strained by −3.9% and −3.9% in the plane and +4.3% along its normal", "values": {"electron_barrier_eV": 0.88, "hole_barrier_eV": -0.19, "work_of_separation_J_per_m2": 3.74, "shortest_distance_across_A": 2.22, "interface_dipole_eV": 0.85}, "standard_errors": {"electron_barrier_eV": 0.2, "hole_barrier_eV": 0.2, "interface_dipole_eV": 0.2}, "definitions": {"electron_barrier_eV": "The substrate's conduction edge less the Fermi level.", "hole_barrier_eV": "The Fermi level less the substrate's valence edge.", "work_of_separation_J_per_m2": "The energy to part the interface into two relaxed slabs, with the film still strained.", "shortest_distance_across_A": "The shortest distance between an atom of the substrate and one of the film.", "interface_dipole_eV": "How far joining raises the film's levels against the substrate's, from where a common vacuum level puts them.", "standard_errors": "Rough allowances for tied endings, a field in a slab, charge in r²SCAN's bands or a semimetal's gap on the k-mesh. They aren't statistical, and leave out the method's own error."}, "search": ["the learned potential PET-MAD, with D3's dispersion, relaxed 32 placings, and has a work of separation of 4.39 J/m² for this one", "IrP₃ ends, before relaxing and in one cell of its face, in Ir, P₂ at 0.8 Å, P at 1.2 Å, P₂ at 2.0 Å (the cut goes through a plane of Ir₂, and leaves it partly filled, with Ir)", "Cr ends, before relaxing and in one cell of its face, in Cr₂, Cr₂ at 2.1 Å", "the potential has no spin, and was given V in place of Cr", "in the search, magnetic Cr kept its bulk's structure throughout"], "other_endings": [], "bonding": "shortest distance across 2.22 Å (Cr–P, the film's atom first); contacts within 1.17 times their covalent radii and 0.7 Å of both atoms' shortest: Cr–P 26.4 per nm² at 2.22–2.82 Å, Cr–Ir 6.6 per nm² at 2.59–2.80 Å", "magnetism": ["bulk Cr is antiferromagnetic, with 2.7 µB on Cr, which came lowest from 3 collinear starts in VASP's r²SCAN before it was relaxed, by 293 meV for each magnetic atom; longer and non-collinear orders weren't tried, and the real crystal's may differ", "in our DFT code's spheres, which differ from VASP's, its magnetic atoms nearest the interface have 1.7 to 2.4 µB on Cr, against 2.7 µB on Cr at the bare face; inside the slab they have 2.2 µB on Cr", "Cr's cells are counted as magnetic ones, and its slab's moments needn't cancel", "with spins started as in the bulk, the joined cell has 0.3 µB, and its parts 0.0"], "moments_of_the_structures_atoms_bohr_magnetons": [-0.0, -0.0, -0.0, 0.0, 0.0, 0.0, -0.0, -0.0, 0.0, -0.0, 0.0, 0.0, 0.0, 0.0, -0.0, -0.0, -0.0, 0.0, 0.0, 0.0, 0.0, 0.0, 0.0, -0.0, -0.0, 0.0, -0.0, -0.0, 0.0, 0.0, -0.0, -0.0, -0.0, -0.0, -0.0, 0.0, -0.0, -0.0, 0.0, -0.0, -0.0, -0.0, -0.0, -0.0, -0.0, 0.0, -0.0, 0.0, -0.0, 0.0, -0.0, -0.0, -0.0, -0.0, -0.01, -0.01, 0.02, -0.01, -0.04, -0.01, -0.01, 0.07, 0.02, 0.01, 2.76, -2.76, 2.32, -2.32, 2.2, -2.2, 2.1, -2.1, 2.03, -2.17, 2.28, -2.09, 2.76, -2.76, 2.32, -2.32, 2.2, -2.2, 2.09, -2.1, 1.98, -2.11, 2.22, -2.0, 2.76, -2.77, 2.32, -2.32, 2.2, -2.2, 2.12, -2.12, 2.03, -2.14, 2.42, -1.67, 2.76, -2.77, 2.32, -2.32, 2.2, -2.2, 2.1, -2.1, 2.03, -2.1, 2.07, -2.16], "structure": {"cell_A": [[6.945, 0.0, 0.0], [-2.315, 6.548, 0.0], [0.0, 0.0, 48.0]], "symbols": "Ir P P P P P P Ir Ir P P P P P P Ir Ir P P P P P P Ir Ir P P P P P P Ir Ir P P P P P P Ir Ir P P P P P P Ir Ir P P P P P P Ir Ir P P P P P P Ir Cr Cr Cr Cr Cr Cr Cr Cr Cr Cr Cr Cr Cr Cr Cr Cr Cr Cr Cr Cr Cr Cr Cr Cr Cr Cr Cr Cr Cr Cr Cr Cr Cr Cr Cr Cr Cr Cr Cr Cr Cr Cr Cr Cr Cr Cr Cr Cr", "substrate_atoms": 64, "positions_from_the_learned_potential_A": [[3.53, 0.06, 6.83], [2.43, 1.9, 7.37], [4.02, 3.4, 7.44], [0.11, 4.9, 7.76], [4.7, 0.25, 8.65], [5.78, 2.18, 8.64], [-1.26, 5.83, 9.3], [3.53, 4.89, 9.4], [1.16, 1.66, 9.36], [1.38, 3.98, 9.43], [4.55, 3.04, 10.3], [3.26, 1.21, 10.25], [0.05, 4.88, 10.99], [0.03, 1.42, 11.42], [3.32, 6.04, 11.42], [-1.16, 3.27, 12.23], [3.47, -0.0, 12.23], [4.6, 5.14, 13.02], [1.32, 0.5, 13.02], [4.6, 1.66, 13.45], [0.03, 3.52, 14.24], [1.32, 5.34, 14.24], [3.31, 2.57, 15.03], [1.16, 1.64, 15.07], [3.47, 4.91, 15.07], [5.95, 0.7, 15.11], [-0.03, 6.3, 15.89], [-1.32, 4.48, 15.89], [4.66, 1.62, 16.68], [2.35, 4.68, 17.12], [1.0, 2.78, 17.12], [3.47, -0.0, 17.9], [-1.16, 3.27, 17.9], [2.28, 1.86, 18.69], [3.63, 3.77, 18.69], [-0.03, 4.93, 19.12], [4.66, 0.25, 19.91], [5.95, 2.07, 19.91], [-1.32, 5.84, 20.7], [3.47, 4.91, 20.74], [1.16, 1.64, 20.74], [1.32, 3.98, 20.78], [4.6, 3.02, 21.57], [3.31, 1.2, 21.57], [0.03, 4.89, 22.35], [0.03, 1.41, 22.79], [3.31, 6.05, 22.79], [-1.15, 3.28, 23.55], [3.47, 0.02, 23.61], [4.6, 5.12, 24.34], [1.34, 0.49, 24.36], [4.54, 1.7, 24.8], [0.16, 3.56, 25.44], [1.36, 5.4, 25.7], [3.22, 2.65, 26.35], [1.14, 1.67, 26.33], [3.56, 4.98, 26.39], [5.97, 0.77, 26.23], [-0.04, 6.17, 27.48], [-1.2, 4.27, 27.1], [3.83, 1.83, 28.41], [3.7, 6.08, 28.53], [1.37, 2.83, 28.5], [6.06, 2.07, 28.15], [3.78, 6.31, 41.17], [1.47, 5.49, 41.17], [2.63, 4.67, 38.99], [4.94, 0.58, 38.99], [3.78, 6.31, 36.82], [1.47, 5.49, 36.82], [2.63, 4.67, 34.64], [4.94, 0.58, 34.64], [3.78, 6.31, 32.46], [1.47, 5.49, 32.46], [2.63, 4.67, 30.29], [4.94, 0.58, 30.29], [-0.85, 4.67, 41.17], [3.78, 3.85, 41.17], [4.94, 3.03, 38.99], [4.94, 5.49, 38.99], [-0.85, 4.67, 36.82], [3.78, 3.85, 36.82], [4.94, 3.03, 34.64], [4.94, 5.49, 34.64], [-0.85, 4.67, 32.46], [3.78, 3.85, 32.46], [4.94, 3.03, 30.29], [4.94, 5.49, 30.29], [3.78, 1.39, 41.17], [1.47, 0.58, 41.17], [0.31, 6.31, 38.99], [2.63, 2.21, 38.99], [3.78, 1.39, 36.82], [1.47, 0.58, 36.82], [0.31, 6.31, 34.64], [2.63, 2.21, 34.64], [3.78, 1.39, 32.46], [1.47, 0.58, 32.46], [0.31, 6.31, 30.29], [2.63, 2.21, 30.29], [1.47, 3.03, 41.17], [6.1, 2.21, 41.17], [0.31, 1.39, 38.99], [0.31, 3.85, 38.99], [1.47, 3.03, 36.82], [6.1, 2.21, 36.82], [0.31, 1.39, 34.64], [0.31, 3.85, 34.64], [1.47, 3.03, 32.46], [6.1, 2.21, 32.46], [0.31, 1.39, 30.29], [0.31, 3.85, 30.29]], "relaxed_positions_A": [[3.53, 0.06, 6.83], [2.43, 1.9, 7.37], [4.02, 3.4, 7.44], [0.11, 4.9, 7.76], [4.7, 0.25, 8.65], [5.78, 2.18, 8.64], [-1.26, 5.83, 9.3], [3.53, 4.89, 9.4], [1.16, 1.66, 9.36], [1.38, 3.98, 9.43], [4.55, 3.04, 10.3], [3.26, 1.21, 10.25], [0.05, 4.88, 10.99], [0.03, 1.42, 11.42], [3.32, 6.04, 11.42], [-1.16, 3.27, 12.23], [3.47, 0.0, 12.23], [4.6, 5.14, 13.02], [1.32, 0.5, 13.02], [4.6, 1.66, 13.45], [0.03, 3.52, 14.24], [1.32, 5.34, 14.24], [3.31, 2.57, 15.03], [1.16, 1.64, 15.07], [3.47, 4.91, 15.07], [5.95, 0.7, 15.11], [-0.03, 6.3, 15.89], [-1.32, 4.48, 15.89], [4.66, 1.62, 16.68], [2.35, 4.68, 17.12], [1.0, 2.78, 17.12], [3.47, 0.0, 17.9], [-1.16, 3.27, 17.9], [2.28, 1.86, 18.69], [3.63, 3.77, 18.69], [-0.03, 4.93, 19.12], [4.66, 0.25, 19.91], [5.95, 2.07, 19.91], [-1.32, 5.84, 20.7], [3.47, 4.91, 20.74], [1.16, 1.64, 20.74], [1.32, 3.98, 20.78], [4.6, 3.02, 21.57], [3.31, 1.2, 21.57], [0.03, 4.89, 22.35], [0.03, 1.41, 22.79], [3.31, 6.05, 22.79], [-1.15, 3.28, 23.55], [3.46, 0.02, 23.61], [4.6, 5.12, 24.36], [1.32, 0.49, 24.38], [4.53, 1.71, 24.82], [0.14, 3.53, 25.47], [1.36, 5.38, 25.7], [3.2, 2.65, 26.42], [1.13, 1.64, 26.37], [3.55, 4.97, 26.41], [5.95, 0.76, 26.31], [-0.08, 6.14, 27.44], [-1.22, 4.22, 27.1], [3.81, 1.85, 28.49], [3.77, 5.99, 28.61], [1.34, 2.78, 28.61], [6.05, 2.05, 28.23], [3.79, 6.31, 40.98], [1.47, 5.49, 40.98], [2.63, 4.67, 38.8], [4.94, 0.58, 38.8], [3.79, 6.31, 36.63], [1.47, 5.49, 36.63], [2.63, 4.67, 34.52], [4.94, 0.58, 34.53], [3.78, 6.3, 32.43], [1.47, 5.49, 32.39], [2.59, 4.68, 30.27], [4.95, 0.6, 30.35], [-0.84, 4.67, 40.98], [3.79, 3.85, 40.98], [4.94, 3.04, 38.8], [4.94, 5.49, 38.8], [-0.84, 4.67, 36.63], [3.79, 3.85, 36.63], [4.94, 3.04, 34.53], [4.95, 5.49, 34.53], [-0.83, 4.69, 32.43], [3.78, 3.86, 32.45], [4.93, 3.08, 30.41], [4.98, 5.5, 30.41], [3.79, 1.4, 40.98], [1.47, 0.58, 40.98], [0.31, 6.31, 38.8], [2.63, 2.22, 38.8], [3.79, 1.4, 36.63], [1.47, 0.58, 36.63], [0.32, 6.31, 34.53], [2.63, 2.22, 34.53], [3.78, 1.39, 32.43], [1.49, 0.58, 32.44], [0.35, 6.35, 30.01], [2.64, 2.24, 30.38], [1.47, 3.04, 40.98], [6.1, 2.22, 40.98], [0.31, 1.4, 38.8], [0.31, 3.85, 38.8], [1.47, 3.04, 36.63], [6.1, 2.22, 36.63], [0.31, 1.4, 34.53], [0.31, 3.86, 34.52], [1.47, 3.04, 32.43], [6.1, 2.22, 32.44], [0.35, 1.36, 30.4], [0.27, 3.87, 30.35]], "largest_force_eV_per_A": 0.078}, "notes_on_the_results": {"warnings": ["Alone, the slab of IrP₃ has states deep in its gap, as a face that isn't fully reconstructed does. Its bare levels, the dipole and the work may therefore be far from a real surface's, and so may the line-up where the crystals hardly bond.", "The Fermi level has reached r²SCAN's own valence band, whose carriers hold it back, so the barriers are less sure. The edges are read just behind the relaxed atoms.", "A negative barrier's size isn't reliable, since the edges were corrected after the charge had settled, and the k-mesh misses the band's extremum. It means that there is little or no barrier, and that the other is about the gap.", "The joined cell has rearranged, moving an atom of P in IrP₃ by 1.9 Å, and another search could end elsewhere."]}, "run_times": ["structure search with the learned potential PET-MAD and D3 (112 atoms): 210 s on 16 vCPUs (AMD EPYC).", "r²SCAN+rVV10 potentials and edges of a bulk crystal in our DFT code (16 atoms): 5 s on 16 vCPUs (AMD EPYC).", "HSE06 band edges of a bulk crystal in our DFT code (16 atoms): 12 s on 16 vCPUs (AMD EPYC).", "r²SCAN+rVV10 relaxation of a slab in our DFT code, 3 runs (48 to 112 atoms): 182 to 2,889 s each on 16 vCPUs (Intel Xeon).", "r²SCAN+rVV10 single point of a slab in our DFT code (112 atoms): 369 s on 60 vCPUs (Intel Xeon).", "r²SCAN+rVV10 single point of a slab in our DFT code, 2 runs (48 to 64 atoms): 71 to 345 s each on 16 vCPUs (AMD EPYC, Intel Xeon)."]}